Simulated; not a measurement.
{"formula": "CaLaMnRuO6", "space_group": "Pc", "property": "effective masses", "method": {"name": "r²SCAN+U without spin–orbit coupling or phonons, as the bare bands' conductivity masses, averaged over each edge's carriers at 300 K", "program": "The DFT code and BoltzTraP2 26.3.1", "known_error": "We have no test on magnets, whose masses depend strongly on the functional and the U."}, "notes": ["A carrier's mass is the harmonic mean over directions.", "The distance to the next band is the least at one k-point, among the states within 0.1 eV of the edge.", "A density-of-states mass is that of one band with both spins which would hold as many carriers.", "The moments are held in their order, which a real crystal may have lost at 300 K. Another order, even of nearly the same energy, can halve or double a heavy mass.", "These masses can depend strongly on the U, and with the same U two codes differed by a quarter in one of our tests. Real carriers in such a crystal may hop as small polarons, which are left out.", "Coordinates of k are in the reciprocal axes of the conventional cell.", "The remaining notes are on the crystal's structure and ground state.", "r²SCAN+U can choose the wrong magnetic order, or give one to a crystal that really has none."], "caution": "Some of these results are doubtful; see the notes after them.", "structure": {"cell": {"a": 5.502, "b": 5.668, "c": 9.562, "beta": 125}, "sites": [["Ca", "2a", 0, 0.1932, 0], ["La", "2a", 0.477, 0.2959, 0.5013], ["Mn", "2a", 0.7345, 0.2491, 0.2492], ["Ru", "2a", 0.2372, 0.2495, 0.7518], ["O", "2a", 0.0889, 0.0342, 0.299], ["O", "2a", 0.3734, 0.4626, 0.1991], ["O", "2a", 0.4757, 0.0501, 0.7056], ["O", "2a", 0.5746, 0.277, 0.9913], ["O", "2a", 0.9092, 0.2181, 0.509], ["O", "2a", 0.994, 0.4416, 0.7982]], "relaxed_in": "r²SCAN+U (U = 1.7 eV on Mn)", "starting_structure": "a calculated one from the Materials Project"}, "values": {"electron_mass_mₑ": 0.86, "electron_masses_by_direction_mₑ": {"at 18° from the normal to the ab plane": 0.48, "along b": 0.9, "at 18° from a": 3.3}, "electron_density_of_states_mass_mₑ": 0.56, "effective_density_of_conduction_states_at_300_K_per_cm3": 1.1e+19, "conduction_bottom_at": "zone-boundary point k = (0.5, 0, 0)", "distance_to_the_next_conduction_band_of_its_spin_eV": 0.02, "distance_to_the_conduction_bottom_of_the_other_spin_eV": 2.04, "hole_mass_mₑ": 0.8, "hole_masses_by_direction_mₑ": {"at 15° from the normal to the ab plane": 0.49, "at 15° from a": 1.1, "along b": 1.3}, "hole_density_of_states_mass_mₑ": 1.7, "effective_density_of_valence_states_at_300_K_per_cm3": 5.5e+19, "valence_top_at": "zone-boundary point k = (0.5, 0, 0)", "distance_to_the_next_valence_band_of_its_spin_eV": 0.0, "distance_to_the_valence_top_of_the_other_spin_eV": 0.87}, "ground_state": {"method": "r²SCAN+U", "program": "dft", "energy_above_hull_meV_per_atom": 4, "magnetic_order": "ferrimagnetic"}, "notes_on_the_results": {"notes": ["The gap of these bands, 0.25 eV, is well under HSE06's, 0.84, but HSE06 can overstate the gaps of such compounds, so either may be the nearer.", "The real crystal may be a metal, without these band edges.", "The remaining notes are on the crystal's structure and ground state.", "The crystal has moments on Ru, which has no U, and in our tests on such compounds so narrow a gap in r²SCAN+U was typically a seventh of HSE06's.", "The ground state leaves out spin–orbit coupling, which is strong on Ru, and can change or remove the moments, and with them the order and any gap."]}, "run_times": {"this_property": ["r²SCAN+U single point with band energies, 6 runs (20 atoms, 150 k-points, spin-polarised): from 56 s (bands at 67 k-points) to 2.1 min (bands at 320 k-points) on 16 vCPUs, summing to 9.2 min.", "BoltzTraP2, band interpolation and Boltzmann transport (20 atoms, 10 bands, 709 irreducible k-points): 42 s on 4 vCPUs (AMD EPYC).", "Together these used 2.5 vCPU-hours."]}}